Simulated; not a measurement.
{"formula": "Sc5Rh4Zn", "space_group": "P4/mmm", "property": "plasma frequency and Fermi velocity", "method": {"name": "r²SCAN", "program": "The DFT code and BoltzTraP2 26.3.1", "known_error": "In our tests on 28 metals, its plasma frequencies missed the measured ones by 13% in the median and were mostly too high, most of all in the magnets Fe and FeSn, at 1.7 and 2.6 times the measured."}, "notes": ["BoltzTraP2 interpolated the bands from 5220 irreducible k-points. The sums over the Fermi surface are at 300 K, without spin–orbit coupling. The plasma frequency is Drude's, unscreened. All electrons are taken to have one mean free path λ, which isn't calculated. Correlations that make electrons heavier are left out."], "values": {"plasma_frequency_eV": 4.0, "rms_fermi_velocity_1e5_m_per_s": 5.48, "resistivity_times_mean_free_path_1e-16_ohm_m2": 18.1, "lowest_plasma_frequency_eV": 3.79, "highest_plasma_frequency_eV": 4.1, "resistivity_times_mean_free_path_along_best_axis_1e-16_ohm_m2": 16.3, "resistivity_times_mean_free_path_along_worst_axis_1e-16_ohm_m2": 23.0}, "structure": {"cell": {"a": 3.209, "c": 16.435}, "sites": [["Sc", "1a", 0, 0, 0], ["Sc", "2g", 0, 0, 0.1963], ["Sc", "2g", 0, 0, 0.3928], ["Rh", "2h", 0.5, 0.5, 0.0982], ["Rh", "2h", 0.5, 0.5, 0.2958], ["Zn", "1d", 0.5, 0.5, 0.5]], "relaxed_in": "r²SCAN", "starting_structure": "a calculated one from the Open Quantum Materials Database"}, "ground_state": {"method": "r²SCAN", "program": "dft", "energy_above_hull_meV_per_atom": 1, "magnetic_order": "none"}, "notes_on_the_results": {"notes": ["The plasma frequency is 4.10 eV in the ab plane and 3.79 along c, with a root mean square of 4.00. On their own k-mesh, these sums have 0.34 states per eV and atom at the Fermi level.", "The resistivity times λ is 16.3 × 10⁻¹⁶ Ω m² in the ab plane and 23.0 along c, with a harmonic mean of 18.1."]}, "run_times": {"this_property": ["r²SCAN single point with band energies (10 atoms, 288 k-points, bands at 57 k-points): 22 s on 4 vCPUs (AMD EPYC).", "r²SCAN single point with band energies, 15 runs (10 atoms, 288 k-points): from 13 s (bands at 132 k-points) to 28 s (bands at 1,044 k-points) on 16 vCPUs (AMD EPYC), summing to 5.3 min.", "BoltzTraP2, band interpolation and Boltzmann transport, 5 runs (10 atoms, 10 bands): from 9 s (57 irreducible k-points) to 38 s (1,995 irreducible k-points) on 4 vCPUs (AMD EPYC), summing to 85 s.", "BoltzTraP2, band interpolation and Boltzmann transport (10 atoms, 10 bands, 5,220 irreducible k-points): 2.3 min on 32 vCPUs (AMD EPYC).", "Together these used 2.8 vCPU-hours."]}}